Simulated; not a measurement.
{"film": "Ir", "face": "Ir(111)", "precursor": "Ir(MeCp)(chd)", "co_reactants": ["CH3OH"], "abbreviations": {"MeCpH": "1-methylcyclopentadiene, C6H8", "MeCp": "methylcyclopentadienyl, C6H7", "chd": "1,3-cyclohexadiene, C6H8", "C6H6": "benzene, C6H6"}, "about": "A calculated cycle of thermal atomic layer deposition (ALD), in growth on one face of the film itself, so it says nothing of nucleation on another material. Its values are calculated, and use a measurement only where they say so. The precursor and the process may never have been tried, and volatility wasn't calculated. * marks an adsorbed species, (g) a gas and (s) a solid. Formulas show which atoms are joined, and no multiple bonds.", "caveat": "In rev-vdW-DF2's tests of this slab with Cl, CO and an adatom, a finer k-mesh than the energies' moved an energy of adsorption by up to 0.02 eV (1.0%), a wider cell (where the site was the same) by 0.05 eV (2.3%), and more held layers by 0.06 eV (2.9%), where the percentages are of those energies' mean size.", "series": ["Thermal ALD on Ir(111) with CH3OH, in which the metal's precursor changes", "Thermal ALD on Ir(111) from Ir(MeCp)(chd), in which the co-reactant changes", "Thermal ALD from Ir(MeCp)(chd) and CH3OH, in which the film or its face changes"], "conditions": "Ir(MeCp)(chd) at 10 Pa for 2 s, then CH3OH at 100 Pa for 10 s, each followed by 5 s in vacuum.", "method": {"slab": "The slab was cut from the crystal at rev-vdW-DF2's lattice (a = 3.859 Å), and is 11.1 Å thick, with its lowest 67% of atoms held.", "dft": "Plane-wave PAW DFT in our DFT code. Each adsorbed fragment and each step was calculated alone on a slab about 11 to 14 Å wide. Learned potentials proposed poses and paths, and rev-vdW-DF2 gave the structures and the adsorbates' harmonic vibrations. r²SCAN+rVV10, optB88-vdW and RPBE are single points on those. optB88-vdW is close kin to rev-vdW-DF2, so their agreement shows little. RPBE has no dispersion, and can leave a molecule unbound on those structures, which acts as a false barrier to its landing, so its kinetics means little for bulky precursors.", "network": "The steps were listed by rule: the loss of each ligand, the scissions of small fragments, chosen transfers of H and of ligands, and the ways to volatile products. A step outside that list may be faster. A metal complex or silane that any of our cycles doses is taken only in the pose in which it lands, even where a step makes it on the face. Some have a form that is lower by 0.2 to about 2 eV, so such a step can be far too slow. A larger ligand breaks down only by the one or two routes that a rough search with the learned potential PET-MAD found easiest, and takes H in one order. That choice matters: for one Ru precursor, adding other cycles' carbon fragments cut the growth 7 to 600 times, and the precursor's own deposition thousands of times.", "rates": "Harmonic transition-state theory, on the adsorbates' own modes less a saddle's lowest, with those under 50 cm⁻¹ raised to that, and ideal gases with their full entropy. There's no tunnelling, and equivalent paths count once. Diffusion and a molecule's landing in its adsorbed state are assumed to have no barrier. An atom joins or leaves a solid, with no barrier, as a bare adatom. On a flat face a lone one usually lies well above the solid, so the last ligand may leave more easily at a real step or island. A metal atom can also do so with one of the face's O, as at a kink, and in a further run with one halogen. Either can give etching, which may or may not be real. Where DFT's layers of a compound film's own elements, or of Al or Zn, gather into islands, atoms also pass straight between those and the solids, which can speed etching as well as growth, though a step's values are a lone adatom's. Other atoms first have to leave theirs.", "simulation": "Our own mean-field rate equations, with 15 sites a nm² and nothing fitted to measurements, ran from the clean face for up to 100 cycles. Residues can go on building up for thousands, so even a growth that isn't marked as still changing may later fall, or stop. By-products never return, one with a metal, Si or B but no C or H leaves no faster than its vapour pressure in that functional allows (where it isn't also a reactant, and the calculated solids and 100 Pa of O2 can make it up; RPBE's is often many powers of ten above the others', and can give false etching), and the face keeps its structure. In a cycle, residues stay on top and block the face, and a solid that their chemical potentials favour is only noted. The precursor was also run by itself, on the steps that all its cycles on this face share, and once more with its metal's carbides, nitrides, oxides and phosphides free to grow and one atomic layer of the film within reach. Any carbon of its own can also become graphite, with no barrier, in a third such run, and in no other. In those three its own O, and its N except on a nitride, are crowded as its other fragments are. No other solid has a surface of its own, so the model can miss the growth of an oxide that ends a real window. The cycles ended sooner only where they repeated exactly, or were very slow to integrate. Any others are marked as still changing if their deposit varied by over 5% plus 0.005 atoms a nm² in the last 30, unless they swing. A swing's mean can depend on the time steps. Bare foreign adatoms that are under 1e-20 a site name no solid, unless the face also holds islands of them, or bare carbon chains.", "crowding": "A fragment's binding weakens as in DFT's layers of it, or of one with the same two or more atoms other than H, and steeply beyond the densest, which a small cell can make too sharp for a large ligand. Any other, and NH3, is raised by the layer's spreading pressure times its van der Waals footprint, and if it's volatile by at most its binding. Any attraction in DFT's layers is left out, unless single atoms gather into islands. A gas with a calculated vapour pressure counts as volatile above 1e-4 Pa, a sharp switch that can itself start or stop the growth. Only this cycle's own layers lend their curves, so another cycle on this face may crowd the same fragment differently. A molecule that may lie on top of the layer takes almost no room, so one that evaporates slowly can pile up past a layer. A metal complex's saddle is raised as its reactants are, and any other by the mean of its two sides. There are no hydrogen bonds between unlike species, so NH3 and H2O are hindered too much. In 5678 of our rev-vdW-DF2 calculations of a fragment or a saddle in a layer of another, made after this rule was chosen, the mean rise was 0.52 eV, and 0.80 eV by this rule, whose mean error was 0.50 eV (77% of the rises' mean size). 40% of those layers were of O, CO, Cl or F, and 75% on pure metals. A full layer can jam, since a step's products need their whole size in it, which can give a false lack of growth. Growth can be very sensitive to those sizes: making one residue 7% smaller cut one cycle's a hundredfold, and giving fragments that differ only in H their own sizes, in place of one, moved some onsets by over 200 K, in several functionals alike. The model also assumes that H crowds only H, that bare metal atoms crowd only each other, that a co-reactant's own O, N, halogen, Si, B, Al or Zn species crowd only each other (but for O beside a halide or oxide precursor), and that all the rest crowd each other. In DFT's layers those groups do crowd each other. The assumption stands in for a real layer's defects and for reactions on top of it, so the groups' amounts can add up to more than a real face holds. One further run has a single group. Where a layer was calculated in two cells, and its lone fragment binds more strongly in the wider one than in the narrower, that gain counts as part of the crowding here, also for the fragments that take its curve, and so isn't in the printed steps."}, "checks_against_measurements": ["This model missed our pass mark against published processes (70% of each outcome right, and temperatures within 50 K, better than guessing their median and 75% in order). So did an earlier version, whose cases guided its changes. It ran at its own doses, on flat faces, and is fitted to no case, but wasn't built blind to any. Growth counted, self-limited or not, at any temperature that the paper tried, unless one foreign solid stayed favoured. The figures are rev-vdW-DF2's. Its new cases are too few for a pass. Of 6 processes that grew the metal, it grew it in 3, but all of those are just old cases with one more dose. In 6 that grew an oxide or a nitride, it grew no metal, but nothing else either. For 7 precursors, its temperatures of decomposition were a mean 219 K from the published ones (42% of the absolute temperature; +162 K with its sign), or 120 K (23%; +40 K) if their carbon can become graphite, against 85 K for guessing their median. Many of the published ones are only upper bounds, and one is disputed. On the old cases, which are no test of the changes, it grew the metal in 19 of the 24 that did (RPBE in 4, and rev-vdW-DF2 in 2 if every adsorbate crowds every other), and wrongly in 3 of the 11 that didn't. It was off by 78 K (16%; +58 K) in 18 lowest reported temperatures of growth, against 47 K for guessing, and by 267 K (50%; +255 K) in 8 of decomposition, or 126 K (24%; +37 K) with graphite, against 86 K. Temperatures outside 50 to 650 °C count as those ends, and without graphite 9 of the 15 precursors didn't decompose below 650 °C. Most of the processes that grew the metal burn the ligands of Ru, Rh or Ir, and none confirms the model's growth from a chloride, or of a silicide or an aluminide.", "Against the tabulated enthalpies of 26 whole reactions of 12 precursors (halides, carbonyls and RuO₄), for each molecule of precursor, the mean absolute error was 1.57 eV (47% of the mean size) in rev-vdW-DF2, 1.59 (47%) in r²SCAN+rVV10, 1.94 (57%) in optB88-vdW and 1.76 (52%) in RPBE. Every one was too far uphill in every method, so the methods' spread doesn't show this error. VASP repeated three of them in all but RPBE, and was a further 0.05 to 0.36 eV uphill (2% to 13% of the error). In rev-vdW-DF2, 93 differences between them of over 0.3 eV (5.1 on average) were 15% off, and 95% had the right sign. So rev-vdW-DF2 missed our pass mark (0.5 eV and 15%). For 3 that burn two precursors' ligands, the mean absolute error was 5.53 eV (8.9% of the mean size) in rev-vdW-DF2, 4.46 (7.1%) in r²SCAN+rVV10, 5.67 (9.1%) in optB88-vdW and 4.88 (7.8%) in RPBE. So rev-vdW-DF2 missed our pass mark (the same).", "Against 15 barriers of small molecules on Ru, Rh, Ir and NiAl, derived from measurements (three are those of functionals that match molecular beams, one of them RPBE), the mean absolute error was 0.41 eV (46% of the mean size) in rev-vdW-DF2, 0.50 (55%) in r²SCAN+rVV10, 0.35 (39%) in optB88-vdW and 0.16 (18%) in RPBE. On average rev-vdW-DF2 put the 7 from the gas 0.56 eV (77%) too low, the 5 splittings on the surface 0.29 eV (31%) too low and the 3 recombinations 0.28 eV (22%) too high. In rev-vdW-DF2, 29 differences between them of over 0.2 eV (0.87 on average) were 58% off, and 86% had the right sign. So rev-vdW-DF2 missed our pass mark (0.2 eV and 25%, with differences under 50% off and 85% right in sign). RPBE met it. Trends between faces are barely tested. No measured case had a halogen, a precursor or a large ligand, or was on Mo or a silicide.", "Against 9 binding energies of H, O and small molecules on Ru, Rh and Ir, derived from measurements, the mean absolute error was 0.33 eV (29% of the mean size) in rev-vdW-DF2, 0.49 (43%) in r²SCAN+rVV10, 0.33 (29%) in optB88-vdW and 0.29 (25%) in RPBE. In rev-vdW-DF2, all of them were too strong. RPBE's error is mostly that of NH₃ and two alkanes, which it binds too weakly or not at all. In rev-vdW-DF2, 7 differences between them of over 0.2 eV (0.61 on average) were 25% off, and 100% had the right sign. So rev-vdW-DF2 missed our pass mark (0.2 eV and 25%, with differences under 50% off and 85% right in sign). Trends between faces are barely tested. No measured case had a halogen, a precursor or a large ligand, or was on Mo or a compound."], "this_network": {"fragments": 78, "steps": {"with a saddle": 103, "with an estimated top": 4}, "layers": 12}, "how_steps_are_given": "Each functional's list is the reaction energy and the barrier (electronic, in eV), and log10 of the rate constant per second at 200, 300 and 400 °C. All are for the bare face, and count from reactants that lie apart, so crowding changes them. A rate is the constant times each reactant's coverage, and a landing's is for one site at its dose's pressure. The bonds and the prefactor are rev-vdW-DF2's, and the prefactor goes with the electronic barrier at 300 °C. The lists of fastest steps rank only scissions, chosen transfers and desorption, and not additions or most other reverse steps, which may be faster.", "cycle": {"simulation": "rev-vdW-DF2's at 400 °C", "outcome": "no growth of Ir, with solid C favoured", "route": "A closed route for one unit of film, which doesn't run at any useful rate. It's pieced together from the commonest steps in any of that simulation's cycles, with a preference for taking up a co-reactant and for ordinary by-products.", "net": {"reaction": "Ir(MeCp)(chd)(g) + 9/4 CH3OH(g) → Ir(s) + 6 C2H4(g) + 9/4 CO(g)", "electronic energy, and free energy at 200, 300 and 400 °C with each gas at 1 bar, in eV": {"rev-vdW-DF2": [4.1, -0.4, -1.23, -2.05], "r²SCAN+rVV10": [4.53, 0.03, -0.8, -1.63], "optB88-vdW": [3.64, -0.86, -1.69, -2.52], "RPBE": [2.75, -1.75, -2.58, -3.41]}, "agreement": "The functionals agree on the sign at 300 °C, where they differ by up to 1.78 eV, or 113% of its mean size.", "by_other_methods": {"about": "Enthalpy at 298 K, partly from measurement. The gases and the solid's free atoms are in each method, in Gaussians, with rev-vdW-DF2's vibrations. The atoms condense by their elements' measured enthalpies of sublimation (CRC Handbook, 2000), and a compound forms from its elements in rev-vdW-DF2. It has no spin–orbit coupling, whose lowering of a heavy atom would put deposition further downhill. No rate or simulation uses it. Against the tabulated enthalpies of 12 reductions of gaseous halides and oxides by H₂, the mean absolute error was 0.46 eV (20% of the mean size) in ωB97M-V, 0.55 (23%) in ωB97M(2) and 0.35 (15%) in CCSD(T). So ωB97M-V missed our pass mark (0.5 eV and 15%). On the 26 reactions by which the slabs' methods were checked, the mean absolute error was 0.72 eV (21% of the mean size) in ωB97M-V, 0.85 (25%) in ωB97M(2) and 0.32 (9.4%) in CCSD(T). On the 3 that burn ligands, the mean absolute error was 1.68 eV (2.7% of the mean size) in ωB97M-V, 1.68 (2.7%) in ωB97M(2) and 0.32 (2.1%) in CCSD(T) (on the 1 that gave a value). No scored case had Rh or Ir.", "enthalpy_at_25_°C_eV": {"CCSD(T)": 3.22, "ωB97M-V": 3.21, "ωB97M(2)": 4.06}}}, "doses": [{"dose": "Ir(MeCp)(chd)", "sum": "Ir(MeCp)(chd)(g) → Ir(s) + 2 CCHCHCHC* + 2 CH* + 7 H*", "steps": [{"step": "Ir(MeCp)(chd)(g) → Ir(MeCp)(chd)*", "rev-vdW-DF2": [-1.18, 0.0, 3.6, 3.6, 3.6], "r²SCAN+rVV10": [-1.57, 0.0, 3.6, 3.6, 3.6], "optB88-vdW": [-1.26, 0.0, 3.6, 3.6, 3.6], "RPBE": [0.53, 0.53, -7.6, -6.5, -5.7]}, {"step": "Ir(MeCp)(chd)* → Ir(cyclo[CH2CHCHCHCHCH])(MeCp)* + H*", "rev-vdW-DF2": [-2.83, 0.49, 8.9, 9.8, 10.4], "r²SCAN+rVV10": [-3.16, 0.63, 7.4, 8.5, 9.3], "optB88-vdW": [-2.6, 0.49, 9.0, 9.8, 10.4], "RPBE": [-1.2, 0.03, 13.0, 13.1, 13.1], "bonds_at_the_saddle": "C–H 1.60 Å", "log10_prefactor": 14.1}, {"step": "Ir(cyclo[CH2CHCHCHCHCH])(MeCp)* → Ir(MeCp)* + cyclo[CH2CHCHCHCHCH]*", "rev-vdW-DF2": [-0.78, 0.68, 6.1, 7.5, 8.5], "r²SCAN+rVV10": [-0.84, 0.73, 5.6, 7.1, 8.2], "optB88-vdW": [-0.82, 0.63, 6.7, 8.0, 8.9], "RPBE": [-1.55, 0.23, 10.9, 11.5, 11.9], "bonds_at_the_saddle": "Ir–C 2.55 Å", "log10_prefactor": 13.5}, {"step": "Ir(MeCp)* → Ir(cyclo[C(CH2)CHCHCHCH])* + H*", "rev-vdW-DF2": [0.12, 0.96, 3.4, 4.9, 6.0], "r²SCAN+rVV10": [0.01, 1.03, 2.7, 4.4, 5.5], "optB88-vdW": [0.18, 0.98, 3.2, 4.8, 5.9], "RPBE": [0.49, 1.1, 1.9, 3.7, 5.0], "bonds_at_the_saddle": "C–H 1.94 Å", "log10_prefactor": 13.4}, {"step": "Ir(cyclo[C(CH2)CHCHCHCH])* → Ir* + cyclo[C(CH2)CHCHCHCH]*", "rev-vdW-DF2": [0.07, 1.01, 1.9, 3.5, 4.7], "r²SCAN+rVV10": [0.05, 1.06, 1.4, 3.1, 4.4], "optB88-vdW": [0.14, 1.14, 0.5, 2.4, 3.8], "RPBE": [0.63, 1.66, -5.0, -2.1, -0.1], "bonds_at_the_saddle": "Ir–C 2.20 Å", "log10_prefactor": 12.5}, {"step": "cyclo[CH2CHCHCHCHCH]* → C6H6* + H*", "rev-vdW-DF2": [-0.47, 0.44, 9.3, 9.9, 10.4], "r²SCAN+rVV10": [-0.54, 0.41, 9.6, 10.2, 10.6], "optB88-vdW": [-0.41, 0.54, 8.2, 9.0, 9.6], "RPBE": [-0.35, 0.55, 8.1, 9.0, 9.6], "bonds_at_the_saddle": "C–H 1.50 Å", "log10_prefactor": 13.8}, {"step": "cyclo[C(CH2)CHCHCHCH]* → cyclo[C(CH)CHCHCHCH]* + H*", "rev-vdW-DF2": [0.59, 1.1, 2.6, 4.4, 5.7], "r²SCAN+rVV10": [0.54, 1.11, 2.6, 4.4, 5.7], "optB88-vdW": [0.68, 1.21, 1.4, 3.4, 4.9], "RPBE": [0.67, 1.19, 1.7, 3.7, 5.1], "bonds_at_the_saddle": "C–H 1.51 Å", "log10_prefactor": 14.1}, {"step": "C6H6* → cyclo[CCHCHCHCHCH]* + H*", "rev-vdW-DF2": [0.56, 1.2, 2.2, 4.2, 5.7], "r²SCAN+rVV10": [0.47, 1.16, 2.6, 4.5, 5.9], "optB88-vdW": [0.62, 1.29, 1.2, 3.4, 4.9], "RPBE": [0.6, 1.26, 1.6, 3.7, 5.2], "bonds_at_the_saddle": "C–H 1.58 Å", "log10_prefactor": 14.7}, {"step": "cyclo[C(CH)CHCHCHCH]* → cyclo[C(C)CHCHCHCH]* + H*", "rev-vdW-DF2": [0.02, 0.63, 7.7, 8.7, 9.4], "r²SCAN+rVV10": [-0.04, 0.61, 8.0, 8.9, 9.6], "optB88-vdW": [0.08, 0.71, 6.9, 8.0, 8.8], "RPBE": [0.07, 0.69, 7.1, 8.2, 9.0], "bonds_at_the_saddle": "C–H 1.49 Å", "log10_prefactor": 14.3}, {"step": "cyclo[CCHCHCHCHCH]* → cyclo[CCCHCHCHCH]* + H*", "rev-vdW-DF2": [0.26, 1.01, 3.8, 5.6, 6.9], "r²SCAN+rVV10": [0.37, 1.17, 2.1, 4.2, 5.7], "optB88-vdW": [0.09, 0.84, 5.6, 7.1, 8.1], "RPBE": [-0.25, 0.51, 9.1, 10.0, 10.7], "bonds_at_the_saddle": "C–H 1.23 Å", "log10_prefactor": 14.5}, {"step": "cyclo[CCCHCHCHCH]* → CCHCHCHCHC*", "rev-vdW-DF2": [-0.6, 1.0, 3.3, 5.1, 6.3], "r²SCAN+rVV10": [-0.85, 1.04, 2.9, 4.7, 6.0], "optB88-vdW": [-0.36, 1.08, 2.5, 4.4, 5.7], "RPBE": [-0.09, 1.03, 3.0, 4.8, 6.1], "bonds_at_the_saddle": "C–C 1.85 Å", "log10_prefactor": 13.9}, {"step": "cyclo[C(C)CHCHCHCH]* → cyclo[C(C)CCHCHCH]* + H*", "rev-vdW-DF2": [0.34, 0.98, 4.6, 6.3, 7.4], "r²SCAN+rVV10": [0.34, 1.02, 4.2, 5.9, 7.1], "optB88-vdW": [0.28, 0.96, 4.9, 6.5, 7.6], "RPBE": [0.17, 0.84, 6.1, 7.5, 8.5], "bonds_at_the_saddle": "C–H 1.47 Å", "log10_prefactor": 14.9}, {"step": "cyclo[C(C)CCHCHCH]* → CCHCHCHCC*", "rev-vdW-DF2": [-0.29, 0.95, 4.1, 5.8, 7.0], "r²SCAN+rVV10": [-0.3, 1.03, 3.2, 5.1, 6.4], "optB88-vdW": [-0.37, 0.93, 4.3, 6.0, 7.2], "RPBE": [-0.51, 0.8, 5.7, 7.1, 8.2], "bonds_at_the_saddle": "C–C 1.96 Å", "log10_prefactor": 14.2}, {"step": "CCHCHCHCHC* → CCHCHCHCC* + H*", "rev-vdW-DF2": [0.47, 1.58, -1.3, 1.4, 3.4], "r²SCAN+rVV10": [0.55, 1.74, -3.0, 0.0, 2.2], "optB88-vdW": [0.34, 1.5, -0.5, 2.1, 4.0], "RPBE": [0.12, 1.29, 1.7, 4.0, 5.5], "bonds_at_the_saddle": "C–H 1.41 Å", "log10_prefactor": 15.3}, {"step": "CCHCHCHCC* → CCHCHCHC* + C*", "times": "2", "rev-vdW-DF2": [-0.56, 0.9, 4.0, 5.6, 6.7], "r²SCAN+rVV10": [-0.75, 0.92, 3.8, 5.4, 6.6], "optB88-vdW": [-0.4, 1.0, 3.0, 4.8, 6.0], "RPBE": [-0.23, 1.04, 2.5, 4.4, 5.7], "bonds_at_the_saddle": "C–C 1.92 Å", "log10_prefactor": 13.5}, {"step": "C* + H* → CH*", "times": "2", "rev-vdW-DF2": [-0.47, 0.63, 6.5, 7.6, 8.4], "r²SCAN+rVV10": [-0.37, 0.68, 6.0, 7.2, 8.1], "optB88-vdW": [-0.5, 0.66, 6.2, 7.3, 8.2], "RPBE": [-0.54, 0.62, 6.6, 7.7, 8.5], "bonds_at_the_saddle": "C–H 1.53 Å", "log10_prefactor": 13.2}, {"step": "Ir* → Ir(s)", "reaction_energy_eV": {"rev-vdW-DF2": -1.83, "r²SCAN+rVV10": -1.93, "optB88-vdW": -1.73, "RPBE": -1.72}}]}, {"dose": "CH3OH", "sum": "2 CCHCHCHC* + 9/4 CH3OH(g) + 2 CH* + 7 H* → 6 C2H4(g) + 9/4 CO(g)", "steps": [{"step": "CCHCHCHC* → CHCHCHC* + C*", "times": "2", "rev-vdW-DF2": [0.59, 1.66, -4.9, -1.9, 0.2], "r²SCAN+rVV10": [0.45, 1.64, -4.8, -1.8, 0.3], "optB88-vdW": [0.71, 1.67, -5.1, -2.1, 0.1], "RPBE": [0.73, 1.72, -5.6, -2.5, -0.3], "bonds_at_the_saddle": "C–C 2.58 Å", "log10_prefactor": 12.6}, {"step": "CHCHCHC* → CCHCHC* + H*", "times": "2", "rev-vdW-DF2": [-0.28, 0.32, 11.0, 11.4, 11.7], "r²SCAN+rVV10": [-0.36, 0.27, 11.6, 11.9, 12.1], "optB88-vdW": [-0.21, 0.43, 9.9, 10.5, 11.0], "RPBE": [-0.22, 0.39, 10.3, 10.8, 11.2], "bonds_at_the_saddle": "C–H 1.46 Å", "log10_prefactor": 14.3}, {"step": "CCHCHC* → CHCHC* + C*", "times": "2", "rev-vdW-DF2": [0.53, 1.65, -3.9, -0.9, 1.2], "r²SCAN+rVV10": [0.42, 1.69, -4.3, -1.3, 0.9], "optB88-vdW": [0.54, 1.65, -4.0, -0.9, 1.2], "RPBE": [0.57, 1.69, -4.3, -1.2, 0.9], "bonds_at_the_saddle": "C–C 2.13 Å", "log10_prefactor": 13.6}, {"step": "CH3OH(g) → CH3OH*", "times": "9/4", "rev-vdW-DF2": [-0.71, 0.0, 5.2, 5.1, 5.1], "r²SCAN+rVV10": [-0.9, 0.0, 5.2, 5.1, 5.1], "optB88-vdW": [-0.73, 0.0, 5.2, 5.1, 5.1], "RPBE": [-0.04, 0.0, 1.5, 1.7, 1.8]}, {"step": "CHCHC* → CHC* + CH*", "times": "2", "rev-vdW-DF2": [0.0, 1.27, 0.6, 2.9, 4.5], "r²SCAN+rVV10": [-0.08, 1.32, 0.2, 2.5, 4.1], "optB88-vdW": [0.05, 1.3, 0.4, 2.7, 4.3], "RPBE": [0.01, 1.29, 0.5, 2.8, 4.4], "bonds_at_the_saddle": "C–C 2.00 Å", "log10_prefactor": 14.1}, {"step": "CH3OH* → CH2OH* + H*", "times": "9/4", "rev-vdW-DF2": [-0.22, 0.72, 6.8, 7.9, 8.7], "r²SCAN+rVV10": [-0.32, 0.75, 6.5, 7.7, 8.5], "optB88-vdW": [-0.16, 0.81, 5.9, 7.1, 8.1], "RPBE": [-0.01, 0.75, 6.5, 7.7, 8.5], "bonds_at_the_saddle": "C–H 1.53 Å", "log10_prefactor": 14.3}, {"step": "CH2OH* → CHOH* + H*", "times": "9/4", "rev-vdW-DF2": [-0.31, 0.43, 9.5, 10.1, 10.5], "r²SCAN+rVV10": [-0.33, 0.36, 10.2, 10.7, 11.0], "optB88-vdW": [-0.29, 0.54, 8.3, 9.1, 9.6], "RPBE": [-0.43, 0.51, 8.6, 9.3, 9.9], "bonds_at_the_saddle": "C–H 1.40 Å", "log10_prefactor": 13.8}, {"step": "CHOH* → HCO* + H*", "times": "9/4", "rev-vdW-DF2": [-0.3, 0.39, 10.2, 10.6, 11.0], "r²SCAN+rVV10": [-0.4, 0.44, 9.7, 10.2, 10.6], "optB88-vdW": [-0.29, 0.4, 10.1, 10.6, 10.9], "RPBE": [-0.14, 0.45, 9.6, 10.1, 10.5], "bonds_at_the_saddle": "O–H 1.40 Å", "log10_prefactor": 14.1}, {"step": "HCO* → CO* + H*", "times": "9/4", "rev-vdW-DF2": [-1.07, 0.51, 8.8, 9.6, 10.2], "r²SCAN+rVV10": [-1.16, 0.61, 7.7, 8.8, 9.5], "optB88-vdW": [-1.07, 0.5, 8.9, 9.7, 10.3], "RPBE": [-1.24, 0.36, 10.4, 10.9, 11.3], "bonds_at_the_saddle": "C–H 1.18 Å", "log10_prefactor": 14.1}, {"step": "CHC* + H* → CH2C*", "times": "2", "rev-vdW-DF2": [-0.66, 0.78, 5.0, 6.4, 7.3], "r²SCAN+rVV10": [-0.58, 0.89, 3.8, 5.4, 6.5], "optB88-vdW": [-0.72, 0.78, 4.9, 6.3, 7.3], "RPBE": [-0.75, 0.8, 4.7, 6.1, 7.1], "bonds_at_the_saddle": "C–H 1.60 Å", "log10_prefactor": 13.2}, {"step": "CH2C* + H* → CH2CH*", "times": "2", "rev-vdW-DF2": [0.45, 0.62, 6.2, 7.3, 8.1], "r²SCAN+rVV10": [0.6, 0.64, 5.5, 6.8, 7.7], "optB88-vdW": [0.39, 0.65, 6.0, 7.1, 8.0], "RPBE": [0.42, 0.62, 6.3, 7.4, 8.2], "bonds_at_the_saddle": "C–H 1.39 Å", "log10_prefactor": 12.8}, {"step": "CO* → CO(g)", "times": "9/4", "rev-vdW-DF2": [2.18, 2.18, -6.5, -2.7, 0.0], "r²SCAN+rVV10": [2.43, 2.43, -9.2, -4.8, -1.8], "optB88-vdW": [2.13, 2.13, -6.0, -2.3, 0.4], "RPBE": [1.8, 1.8, -2.5, 0.7, 2.9], "log10_prefactor": 16.5}, {"step": "C* + H* → CH*", "times": "4", "values": "as above"}, {"step": "2 CH* → C2H2*", "times": "4", "rev-vdW-DF2": [0.63, 1.26, -0.6, 1.8, 3.5], "r²SCAN+rVV10": [0.71, 1.31, -1.2, 1.3, 3.0], "optB88-vdW": [0.56, 1.23, -0.3, 2.0, 3.6], "RPBE": [0.58, 1.23, -0.3, 2.0, 3.6], "bonds_at_the_saddle": "C–C 2.33 Å", "log10_prefactor": 12.9}, {"step": "C2H2* + H* → CH2CH*", "times": "4", "rev-vdW-DF2": [0.35, 0.67, 5.7, 6.9, 7.8], "r²SCAN+rVV10": [0.48, 0.69, 5.4, 6.7, 7.6], "optB88-vdW": [0.29, 0.71, 5.3, 6.6, 7.5], "RPBE": [0.29, 0.67, 5.7, 6.9, 7.8], "bonds_at_the_saddle": "C–H 1.37 Å", "log10_prefactor": 12.8}, {"step": "CH2CH* + H* → C2H4*", "times": "6", "rev-vdW-DF2": [0.17, 0.45, 8.0, 8.8, 9.4], "r²SCAN+rVV10": [0.25, 0.45, 8.0, 8.8, 9.4], "optB88-vdW": [0.08, 0.48, 7.6, 8.5, 9.2], "RPBE": [0.06, 0.45, 8.0, 8.8, 9.4], "bonds_at_the_saddle": "C–H 1.48 Å", "log10_prefactor": 12.7}, {"step": "C2H4* → C2H4(g)", "times": "6", "rev-vdW-DF2": [1.39, 1.39, 2.7, 5.1, 6.8], "r²SCAN+rVV10": [1.6, 1.6, 0.4, 3.2, 5.2], "optB88-vdW": [1.35, 1.35, 3.1, 5.5, 7.1], "RPBE": [0.61, 0.61, 11.0, 12.0, 12.7], "log10_prefactor": 17.3}]}]}, "competing_reactions": {"fastest_steps_of_each_reactant_and_ligand": {"Ir(MeCp)(chd)*": [{"step": "Ir(MeCp)(chd)* → Ir(chd)* + (MeCp)*", "note": "Its top isn't a converged saddle, but is held where a learned potential's was.", "rev-vdW-DF2": [-2.94, 0.32, 9.7, 10.1, 10.4], "r²SCAN+rVV10": [-3.18, 0.25, 10.5, 10.8, 11.0], "optB88-vdW": [-2.81, 0.43, 8.5, 9.1, 9.6], "RPBE": [-2.25, 1.01, 2.3, 4.0, 5.2], "log10_prefactor": 12.9}, {"step": "Ir(MeCp)(chd)* → Ir(cyclo[CH2CHCHCHCHCH])(MeCp)* + H*", "values": "as above"}, {"step": "Ir(MeCp)(chd)* → Ir(cyclo[C(CH2)CHCHCHCH])(chd)* + H*", "rev-vdW-DF2": [-2.82, 0.6, 7.7, 8.8, 9.5], "r²SCAN+rVV10": [-3.1, 0.62, 7.5, 8.6, 9.3], "optB88-vdW": [-2.63, 0.71, 6.6, 7.8, 8.7], "RPBE": [-1.71, 0.58, 8.0, 9.0, 9.7], "bonds_at_the_saddle": "C–H 1.44 Å", "log10_prefactor": 14.1}, {"step": "Ir(MeCp)(chd)* → Ir(MeCp)(chd)(g)", "rev-vdW-DF2": [1.18, 1.18, 5.9, 8.1, 9.6], "r²SCAN+rVV10": [1.57, 1.57, 1.8, 4.6, 6.6], "optB88-vdW": [1.26, 1.26, 5.0, 7.3, 8.9], "RPBE": [-0.53, 0.0, 13.0, 13.1, 13.1], "log10_prefactor": 18.5}], "CH3OH*": [{"step": "CH3OH* → CH3OH(g)", "rev-vdW-DF2": [0.71, 0.71, 9.6, 10.7, 11.4], "r²SCAN+rVV10": [0.9, 0.9, 7.5, 9.0, 10.0], "optB88-vdW": [0.73, 0.73, 9.4, 10.5, 11.3], "RPBE": [0.04, 0.04, 13.0, 13.1, 13.1], "log10_prefactor": 16.9}, {"step": "CH3OH* → CH2OH* + H*", "values": "as above"}, {"step": "CH3OH* → CH3O* + H*", "rev-vdW-DF2": [0.16, 0.7, 6.9, 7.8, 8.5], "r²SCAN+rVV10": [0.09, 0.77, 6.2, 7.2, 8.0], "optB88-vdW": [0.17, 0.73, 6.6, 7.6, 8.3], "RPBE": [0.36, 0.81, 5.7, 6.9, 7.7], "bonds_at_the_saddle": "O–H 1.46 Å", "log10_prefactor": 14.0}], "(MeCp)*": [{"step": "(MeCp)* → cyclo[C(CH2)CHCHCHCH]* + H*", "rev-vdW-DF2": [-0.49, 0.51, 9.1, 9.9, 10.4], "r²SCAN+rVV10": [-0.62, 0.43, 9.9, 10.5, 11.0], "optB88-vdW": [-0.43, 0.61, 8.0, 9.0, 9.6], "RPBE": [-0.32, 0.66, 7.5, 8.5, 9.3], "bonds_at_the_saddle": "C–H 1.38 Å", "log10_prefactor": 14.3}], "chd*": [{"step": "chd* → cyclo[CH2CHCHCHCHCH]* + H*", "rev-vdW-DF2": [-0.48, 0.44, 9.2, 9.8, 10.3], "r²SCAN+rVV10": [-0.6, 0.4, 9.6, 10.2, 10.6], "optB88-vdW": [-0.42, 0.53, 8.2, 9.0, 9.6], "RPBE": [-0.35, 0.56, 7.9, 8.8, 9.4], "bonds_at_the_saddle": "C–H 1.48 Å", "log10_prefactor": 13.7}, {"step": "chd* → chd(g)", "rev-vdW-DF2": [2.53, 2.53, -7.9, -3.2, 0.0], "r²SCAN+rVV10": [2.96, 2.96, -12.5, -7.0, -3.3], "optB88-vdW": [2.38, 2.38, -6.3, -1.9, 1.1], "RPBE": [0.81, 0.81, 10.5, 11.9, 12.9], "log10_prefactor": 19.0}]}, "the_precursor_alone": {"about": "One dose and purge of the precursor on the clean face at 400 °C, in rev-vdW-DF2's simulation.", "gases_given_off_less_taken_up_per_nm2": {"H2(g)": 6.2, "Ir(MeCp)(chd)(g)": -1.7, "C6H6(g)": 0.55}, "left_on_each_nm2": {"CCHCHCHC*": 2.6, "CCHCHC*": 0.82, "C*": 0.56}, "one_of_its_routes": "Ir(MeCp)(chd)(g) → Ir(s) + C6H6(g) + CCHCHCHC* + 3 H2(g) + C*", "steps": [{"step": "Ir(MeCp)(chd)(g) → Ir(MeCp)(chd)*", "values": "as above"}, {"step": "Ir(MeCp)(chd)* → Ir(chd)* + (MeCp)*", "values": "as above"}, {"step": "Ir(chd)* → Ir(cyclo[CH2CHCHCHCHCH])* + H*", "rev-vdW-DF2": [-0.08, 0.57, 8.1, 8.8, 9.4], "r²SCAN+rVV10": [-0.14, 0.59, 7.8, 8.7, 9.2], "optB88-vdW": [-0.04, 0.58, 8.0, 8.8, 9.3], "RPBE": [0.04, 0.87, 4.9, 6.2, 7.2], "bonds_at_the_saddle": "C–H 1.53 Å", "log10_prefactor": 13.9}, {"step": "Ir(cyclo[CH2CHCHCHCHCH])* → Ir* + cyclo[CH2CHCHCHCHCH]*", "rev-vdW-DF2": [0.1, 0.68, 4.5, 5.6, 6.4], "r²SCAN+rVV10": [0.0, 0.62, 5.2, 6.2, 6.9], "optB88-vdW": [0.19, 0.78, 3.5, 4.8, 5.7], "RPBE": [0.91, 1.55, -4.7, -2.0, -0.1], "bonds_at_the_saddle": "Ir–C 2.31 Å", "log10_prefactor": 11.6}, {"step": "cyclo[CH2CHCHCHCHCH]* → C6H6* + H*", "values": "as above"}, {"step": "(MeCp)* → cyclo[C(CH2)CHCHCHCH]* + H*", "values": "as above"}, {"step": "cyclo[C(CH2)CHCHCHCH]* → cyclo[C(CH)CHCHCHCH]* + H*", "values": "as above"}, {"step": "C6H6* → C6H6(g)", "rev-vdW-DF2": [2.29, 2.29, -6.0, -1.8, 1.1], "r²SCAN+rVV10": [2.73, 2.73, -10.8, -5.8, -2.3], "optB88-vdW": [2.04, 2.04, -3.4, 0.3, 2.9], "RPBE": [0.5, 0.5, 13.0, 13.1, 13.1], "log10_prefactor": 18.3}, {"step": "cyclo[C(CH)CHCHCHCH]* → cyclo[C(C)CHCHCHCH]* + H*", "values": "as above"}, {"step": "cyclo[C(C)CHCHCHCH]* → cyclo[C(C)CCHCHCH]* + H*", "values": "as above"}, {"step": "cyclo[C(C)CCHCHCH]* → CCHCHCHCC*", "values": "as above"}, {"step": "CCHCHCHCC* → CCHCHCHC* + C*", "values": "as above"}, {"step": "2 H* → H2*", "times": "3", "rev-vdW-DF2": [0.96, 1.01, 4.0, 6.0, 7.3], "r²SCAN+rVV10": [1.18, 1.19, 2.2, 4.4, 6.0], "optB88-vdW": [0.88, 0.95, 4.7, 6.5, 7.8], "RPBE": [0.77, 0.93, 4.9, 6.7, 7.9], "bonds_at_the_saddle": "H–H 0.76 Å", "log10_prefactor": 14.9}, {"step": "H2* → H2(g)", "times": "3", "rev-vdW-DF2": [0.05, 0.05, 11.1, 11.0, 11.0], "r²SCAN+rVV10": [0.06, 0.06, 11.0, 10.9, 10.9], "optB88-vdW": [0.06, 0.06, 11.0, 10.9, 10.9], "RPBE": [-0.02, 0.0, 11.8, 11.6, 11.5], "log10_prefactor": 11.4}, {"step": "Ir* → Ir(s)", "values": "as above"}]}, "by_thermodynamics": {"about": "Each reactant's most favourable overall reaction by itself or with the film, whatever its rate, among the calculated solids and this network's gases, by rev-vdW-DF2's free energy at 300 °C.", "Ir(MeCp)(chd)": {"reaction": "Ir(MeCp)(chd)(g) → Ir(s) + 33/4 C(s) + 15/4 CH4(g)", "electronic energy, and free energy at 200, 300 and 400 °C with each gas at 1 bar, in eV": {"rev-vdW-DF2": [-5.45, -7.22, -7.55, -7.87], "r²SCAN+rVV10": [-5.63, -7.41, -7.73, -8.05], "optB88-vdW": [-5.64, -7.41, -7.74, -8.06], "RPBE": [-4.45, -6.23, -6.56, -6.87]}, "agreement": "The functionals agree on the sign at 300 °C, where they differ by up to 1.18 eV, or 16% of its mean size."}, "CH3OH": {"reaction": "CH3OH(g) → 1/4 CO2(g) + 3/4 CH4(g) + 1/2 H2O(g)", "electronic energy, and free energy at 200, 300 and 400 °C with each gas at 1 bar, in eV": {"rev-vdW-DF2": [-0.68, -0.99, -1.04, -1.09], "r²SCAN+rVV10": [-0.7, -1.01, -1.06, -1.11], "optB88-vdW": [-0.68, -0.99, -1.04, -1.1], "RPBE": [-0.78, -1.09, -1.15, -1.2]}, "agreement": "The functionals agree on the sign at 300 °C, where they differ by up to 0.11 eV, or 10% of its mean size."}}, "decomposition_in_the_gas": {"method": "Single points in Gaussian bases in our DFT code, on PBE0-D3(BJ) structures, for the single steps that a search with the learned potential OrbMol-v2 found likeliest. Saddles have transition-state theory's rates, and bonds that break without one a ceiling, from rejoining at every collision. The rates are for 10 Pa of the vapour in 100 Pa of N2, and are forward ones alone, so less is lost where the products rejoin. Surfaces, chains and routes of several steps aren't counted, and can be far faster. Against 5 measured rates of silanes' and aluminium alkyls' eliminations at high pressure, the rates were off by a mean factor of 18.1 in ωB97M-V, 19.8 in PBE0-D3(BJ) and 86.0 in r²SCAN-D4. As free-energy barriers, in ωB97M-V, 8 differences between them of over 0.2 eV (0.68 on average) were 29% off, and 100% had the right sign. So ωB97M-V missed our pass mark (tenfold, with differences under 50% off and 85% right in sign). No transition metal's rate was checked, nor the slowing at low pressure. These rates aren't in the simulation.", "Ir(MeCp)(chd)": {"fastest_at_400_°C": "Ir(MeCp)(chd) → IrH(chd) + cyclo[C(CH2)CHCHCHCH]", "doubts": ["A cyclic diene can pass its hydrogens to the metal and on to another ligand, or lose them as H2, in several steps, which the total lacks."], "log10 of a ceiling on the calculated channels' forward rate per second at 200, 300 and 400 °C": {"ωB97M-V": [-22.2, -14.9, -9.7], "PBE0-D3(BJ)": [-22.1, -14.8, -9.7], "r²SCAN-D4": [-19.7, -12.8, -7.9], "ωB97M(2)": [-24.3, -16.7, -11.3], "CCSD(T)": [-21.0, -13.8, -8.8]}}, "CH3OH": {"fastest_at_400_°C": "CH3OH → CH3 + OH", "log10 of a ceiling on the calculated channels' forward rate per second at 200, 300 and 400 °C": {"ωB97M-V": [-27.2, -20.1, -15.0], "PBE0-D3(BJ)": [-26.3, -19.3, -14.4], "r²SCAN-D4": [-24.5, -17.9, -13.2], "ωB97M(2)": [-27.5, -20.3, -15.2], "CCSD(T)": [-26.8, -19.7, -14.8]}}}}, "simulated_growth": {"about": "Simulated every 25 °C. Growth is the metal's atoms a nm² in the last cycle, and counts from 0.15. It's unlimited, as in chemical vapour deposition, if it's over 30 or if a dose of the precursor by itself still deposits over a quarter as much after 200 to 1,900 s of it, on the shared steps, which lack any traps or routes that this cycle's add. That deposit may then still be changing, by tenfold or more. What one reactant deposits otherwise is named at about that share, and etching is a net loss of the metal. Such rates assume an endless supply of gas. Self-limited growth needn't be saturated, since the cycle may clear the residues that stop a reactant by itself. A window is where growth is self-limited, the metal's share of the deposit is within 9 at.% of the film's, the precursor doesn't go on depositing with its residues, and no foreign solid is named. One is named only if it's favoured at the end of every dose (in unlimited growth, of the precursor's), among the elements and the incomplete set of compounds, nearly all binary, that were calculated. The face also has to hold over one atom a nm² of each of its foreign elements, even if only in whole ligands, so a solid may be favoured within a window too. Of several, the one that gains most for each of its atoms is named, though another may be more stable. All four functionals put every checked deposition from a halide, a carbonyl or RuO4 too far uphill, by about half of its enthalpy's mean size, so a lack of growth, or etching, may be false even where they agree.", "doubt": "The precursor's carbon has no sink in the model's main runs, so any that stays shuts the face, and limits the growth by assumption. A lack of deposition by the precursor alone, or a window's upper end, is therefore no sign that it's stable. In the other limit, if its carbon can also become graphite with no barrier, which may be too easy, the precursor alone first goes on depositing at 425 °C in rev-vdW-DF2. Only bare C atoms and chains become graphite, so any other fragments can jam the face, and delay that by over 100 K.", "rev-vdW-DF2": {"outcomes": {"50 to 650 °C": "no growth of Ir, with solid C favoured"}, "°C": [100, 150, 200, 250, 300, 350, 400], "Ir in a cycle": [0, 0, 0, 0, 0, 0, 0], "Ir from the precursor alone, with no sink for its carbon": [0, 0, 0, 0, 0, 0, 0], "Ir from the precursor alone, if its residues can form solids, and its carbon graphite, with no barrier": [0, 0, 0, 0, 0, 0, 0], "C left in broken ligands by its first dose": [15, 14, 15, 15, 17, 18, 17], "at_400_°C_where_the_cycles_give_no_growth": {"left_on_each_nm2": {"CCHCHCHC*": 2.6, "CCHCHC*": 1.5, "O*": 0.55}}}, "r²SCAN+rVV10": {"outcomes": {"50 to 650 °C": "no growth of Ir, with solid C favoured"}, "°C": [100, 150, 200, 250, 300, 350, 400], "Ir in a cycle": [0, 0, 0, 0, 0, 0, 0], "Ir from the precursor alone, with no sink for its carbon": [0, 0, 0, 0, 0, 0, 0], "Ir from the precursor alone, if its residues can form solids, and its carbon graphite, with no barrier": [0, 0, 0, 0, 0, 0, 0], "C left in broken ligands by its first dose": [15, 16, 16, 16, 18, 19, 19], "at_400_°C_where_the_cycles_give_no_growth": {"left_on_each_nm2": {"CCHCHCHC*": 3.2, "CCHCHC*": 0.84, "O*": 0.19}}}, "optB88-vdW": {"outcomes": {"50 to 650 °C": "no growth of Ir, with solid C favoured"}, "°C": [100, 150, 200, 250, 300, 350, 400], "Ir in a cycle": [0, 0, 0, 0, 0, 0, 0], "Ir from the precursor alone, with no sink for its carbon": [0.018, 0, 0, 0, 0, 0, 0], "Ir from the precursor alone, if its residues can form solids, and its carbon graphite, with no barrier": [0.025, 0, 0, 0, 0, 0, 1.5], "C left in broken ligands by its first dose": [13, 16, 16, 17, 18, 19, 18], "at_400_°C_where_the_cycles_give_no_growth": {"left_on_each_nm2": {"CCHCHCHC*": 3.1, "CCHCHC*": 0.96, "O*": 0.93}}}, "RPBE": {"outcomes": {"50 to 650 °C": "no growth of Ir"}, "°C": [100, 150, 200, 250, 300, 350, 400], "Ir in a cycle": [0, 0, 0, 0, 0, 0, 0], "Ir from the precursor alone, with no sink for its carbon": [0, 0, 0, 0, 0, 0, 0], "Ir from the precursor alone, if its residues can form solids, and its carbon graphite, with no barrier": [0, 0, 0, 0, 0, 0, 0], "C left in broken ligands by its first dose": [0, 0, 0, 0, 0, 0, 0], "at_400_°C_where_the_cycles_give_no_growth": {"left_on_each_nm2": {"C*": 0.7, "O*": 0.12}, "most_limiting_step": "None was found within a few cycles, but making OH* + C* → COH* ten times faster both ways helps later. Over the last 20 of 200 more cycles the mean growth is 2e-05 with that haste, and 1.3e-05 without. No other step was followed so long."}}, "rev-vdW-DF2, if every adsorbate crowds every other": {"50 to 650 °C": "no growth of Ir, with solid C favoured"}}, "one_simulated_cycle": {"about": "Cycle 100 of rev-vdW-DF2's simulation at 400 °C, on each nm². Only the largest amounts are given.", "doses": [{"dose": "Ir(MeCp)(chd)", "gases_given_off_less_taken_up": {}, "left_after_its_purge": {"CCHCHCHC*": 2.6, "CCHCHC*": 1.5, "O*": 0.55}}, {"dose": "CH3OH", "gases_given_off_less_taken_up": {"H2(g)": 0.013, "CH3OH(g)": -0.0086}, "left_after_its_purge": {"CCHCHCHC*": 2.6, "CCHCHC*": 1.5, "O*": 0.55}}]}, "simulated_window_up_to_400_°C": {"rev-vdW-DF2": "none", "r²SCAN+rVV10": "none", "optB88-vdW": "none", "RPBE": "none", "agreement": "No functional has one.", "rev-vdW-DF2, if every adsorbate crowds every other": "none"}}